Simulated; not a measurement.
{"formula": "MnIn2F8", "space_group": "C2/m", "property": "lattice thermal conductivity", "of": {"temperature_K": 300}, "method": {"name": "the phonons' Boltzmann equation with three-phonon, four-phonon and isotope scattering but none by spins, and wave-like tunnelling between branches, on forces from r²SCAN+U", "program": "The DFT code, phono3py 4.13 and FourPhonon 1.3, with our own scripts for the force constants", "known_error": "In our test of r²SCAN near 300 K on 7 crystals with such strongly damped phonons, it was typically a factor of 1.4 from the measured value, and mostly too low. None of those was a metal or a magnet, or held hydrogen."}, "notes": ["The crystal is taken as perfectly ordered, and any mixing of its elements on one kind of site, as in a solid solution, would usually lower the conductivity, and greatly if their masses differ widely.", "The conductivity is a mean over directions, for the perfect lattice as it is at 0 K, whether or not that survives to this temperature.", "The force constants were fitted to the forces in 64 randomly displaced supercells, with Born charges found by perturbation theory with PBEsol+U, on the crystal as relaxed in that, with a U of 3.9 eV on Mn.", "The forces are those of the antiferromagnetic state that was calculated, at 0 K. Heat that the spins carry is left out, and so is their scattering of phonons. That scattering would lower the lattice's part, above all where the spins are disordered. In our test at 300 K, MnF₂, MnO and MnTe, and NiO and Fe₂O₃ with a U, came out at 0.7 to 1.4 times their measured conductivities, but Cr₂O₃ at 3.4 times.", "The strongest bonds set the cubic forces' share, which says little of a loosely held atom.", "The carriers' medians are weighted by the heat that each mode carries, and that of the free path needn't be the product of the other two. These medians follow whichever modes still carry the heat, so more scattering can raise them.", "The carriers' speed along a direction is only its part that way, and the figures that name no direction are of the mean.", "Branches are counted from the lowest at each wavevector.", "The phonons' mesh has 770 wavevectors, and a listed mode's share of the heat is that of all its equivalent wavevectors together. The modes nearest Γ also stand for the longer waves that the mesh misses, so their shares, and those of the lowest frequencies, depend on the mesh. The four-phonon rates are sampled at random, so the lifetime and share of a mode that is scattered mostly that way can be far off.", "Tunnelling between branches is in the conductivity, and is left out of the shares of the heat and of the medians.", "An element's sites are numbered in the order in which the structure lists them.", "The heat capacity and the diffusivity too are the vibrations' alone.", "Wavevectors q are in the reciprocal axes of the conventional cell.", "The remaining notes are on the crystal's structure and ground state.", "In our tests on five chlorides and bromides, the gap in r²SCAN with a U was up to 1.5 eV too narrow. We have tested no fluoride, whose gap may be several eV too narrow.", "r²SCAN+U can choose the wrong magnetic order, or give one to a crystal that really has none."], "caution": "Some of these results are doubtful; see the notes after them.", "structure": {"cell": {"a": 8.867, "b": 6.678, "c": 5.153, "beta": 104.16}, "sites": [["Mn", "2a", 0, 0, 0], ["In", "4i", 0.3201, 0, 0.5631], ["F", "4i", 0.1661, 0, 0.7964], ["F", "4i", 0.4361, 0, 0.252], ["F", "8j", 0.1455, 0.1939, 0.2988]], "relaxed_in": "r²SCAN+U (U = 1.7 eV on Mn)", "starting_structure": "a calculated one from the Alexandria database"}, "values": {"conductivity_W_per_m_K": 2.5, "conductivity_by_axis_W_per_m_K": {"a": 3.2, "b": 2.5, "c": 2.0}, "principal_conductivities_W_per_m_K": [1.6, 2.5, 3.3], "isotopically_pure_conductivity_W_per_m_K": 2.5, "conductivity_in_100_nm_grains_W_per_m_K": 2.2, "conductivity_by_axis_within_one_100_nm_grain_W_per_m_K": {"a": 2.8, "b": 2.2, "c": 1.8}, "frequency_below_which_heat_is_carried_in_100_nm_grains_cm-1": {"50%": 62, "90%": 211}, "percent_of_heat_by_the_lowest_three_branches_in_100_nm_grains": 63, "lattice_thermal_diffusivity_mm2_per_s": 0.94, "isochoric_heat_capacity_MJ_per_m3_K": 2.65, "heat_carriers": {"median_free_path_nm": 7.8, "median_speed_km_per_s": 2.4, "median_lifetime_ps": 3.0, "percent_of_heat_capacity_that_carries_half_the_heat": 1.6}, "heat_carriers_along_the_best_direction": {"median_speed_km_per_s": 2.1, "median_lifetime_ps": 2.8, "percent_of_heat_capacity_that_carries_half_the_heat": 1.1}, "heat_carriers_along_the_worst_direction": {"median_speed_km_per_s": 1.6, "median_lifetime_ps": 3.9, "percent_of_heat_capacity_that_carries_half_the_heat": 0.58}, "frequency_below_which_heat_is_carried_cm-1": {"50%": 57, "90%": 192}, "percent_of_heat_by_frequency_cm-1": {"0 to 50": 43, "50 to 100": 32, "100 to 150": 9, "150 to 200": 6, "200 to 250": 3, "250 to 300": 1, "300 to 350": 2, "over 350": 4}, "percent_of_heat_by_branch": {"1": 28, "2": 27, "3": 13, "4": 6, "5": 3, "6": 3, "7 to 33": 21}, "modes_that_carry_the_most_heat": [{"branch": 2, "at": "q = (0, 1/7, 1/11)", "equivalent_wavevectors": 4, "frequency_cm-1": 25, "speed_km_per_s": 4.8, "lifetime_ps": 9.7, "percent_of_heat": 2.6}, {"branch": 1, "at": "q = (0, 1/7, 1/11)", "equivalent_wavevectors": 4, "frequency_cm-1": 25, "speed_km_per_s": 2.6, "lifetime_ps": 23, "percent_of_heat": 1.8}, {"branch": 3, "at": "q = (0, 1/7, 0)", "equivalent_wavevectors": 2, "frequency_cm-1": 42, "speed_km_per_s": 5.7, "lifetime_ps": 6.8, "percent_of_heat": 1.6}, {"branch": 2, "at": "q = (0, 1/7, 0)", "equivalent_wavevectors": 2, "frequency_cm-1": 19, "speed_km_per_s": 2.6, "lifetime_ps": 32, "percent_of_heat": 1.5}, {"branch": 1, "at": "q = (1/5, 0, 0)", "equivalent_wavevectors": 2, "frequency_cm-1": 20, "speed_km_per_s": 2.5, "lifetime_ps": 30, "percent_of_heat": 1.5}, {"branch": 2, "at": "q = (1/5, 0, −1/11)", "equivalent_wavevectors": 2, "frequency_cm-1": 17, "speed_km_per_s": 2.4, "lifetime_ps": 36, "percent_of_heat": 1.4}, {"branch": 3, "at": "q = (1/5, 1/7, 0)", "equivalent_wavevectors": 4, "frequency_cm-1": 57, "speed_km_per_s": 5.1, "lifetime_ps": 4.5, "percent_of_heat": 1.4}, {"branch": 1, "at": "q = (0, 0, 1/11)", "equivalent_wavevectors": 2, "frequency_cm-1": 12, "speed_km_per_s": 2.2, "lifetime_ps": 50, "percent_of_heat": 1.4}], "heat_capacity_weighted_anharmonic_linewidth_percent_of_frequency": 5.4, "cubic_forces_at_classical_thermal_displacements_percent_of_harmonic": 20, "four_phonon_percent_of_heat_carrying_phonons_scattering": 20, "tunnelling_percent_of_conductivity": 20}, "ground_state": {"method": "r²SCAN+U", "program": "dft", "energy_above_hull_meV_per_atom": 21, "magnetic_order": "antiferromagnetic"}, "notes_on_the_results": {"notes": ["The direction of the lowest principal value lies 14° from the normal to a and b.", "The conductivity would be 24% higher without four-phonon scattering, and 1% lower in the relaxation-time approximation.", "Our own correction for the longest sound waves, which phono3py's mesh samples poorly, gives 9% of the conductivity.", "The grains' walls are taken to scatter every phonon. The conductivity in grains includes 0.50 W/(m K) of tunnelling, which was calculated again with the walls' scattering added to the modes' widths. The values by axis within one grain include tunnelling.", "Tunnelling isn't calculated again for the mean values without four-phonon scattering and with one isotope of each element, but is held at 0.50 W/(m K).", "By the fitted force constants, the lowest optical mode at Γ is 69 cm⁻¹, with 97% of its kinetic energy on F (57% on F1 and 39% on F3); and the lowest mode of the waves that double the cell, at q = (0, 0, 1/2), is 29 cm⁻¹, with 99% of its kinetic energy on F (57% on F1 and 41% on F3). Under 40 cm⁻¹ the fit can be off by tens of cm⁻¹, and can hide a weak instability. A mode can be low because its atoms are heavy, so these shares needn't show which atom is held most loosely.", "At 300 K its phonons are strongly damped. Heat then also shifts their frequencies, which is left out, and can change the value by a third or more.", "A separate calculation of its harmonic spectrum, by frozen waves, found no imaginary mode at its own wavevectors."]}, "run_times": {"this_property": ["Drawing of randomly displaced supercells: 3 s on 4 vCPUs (AMD EPYC).", "r²SCAN+U single point, 68 runs (spin-polarised): from 10 s (66 atoms, 4 k-points) to 57 s (110 atoms, 2×2×2 k-mesh) on 16 vCPUs (AMD EPYC), summing to 28 min.", "PBEsol+U single point (22 atoms, 36 k-points, spin-polarised): 12 s on 4 vCPUs (AMD EPYC).", "PBEsol+U single point (22 atoms, 144 k-points, spin-polarised): 11 s on 16 vCPUs (AMD EPYC).", "PBEsol+U relaxation (22 atoms, 36 k-points, spin-polarised, 6 steps): 12 s on 16 vCPUs (AMD EPYC).", "PBEsol+U single point with band energies, 2 runs (22 atoms, 144 k-points, spin-polarised): 14 s (bands at 10 k-points) and 21 s (bands at 75 k-points) on 16 vCPUs (AMD EPYC).", "PBEsol+U DFPT permittivity and Born charges with their ground state (22 atoms, 48 k-points, further k-points of its own for the field's response, spin-polarised): 38 s on 16 vCPUs (AMD EPYC).", "phono3py and FourPhonon, phonon Boltzmann transport with three-phonon scattering and randomly sampled four-phonon processes, after a fit of force constants to given forces (11 atoms, 770 three-phonon q-points): 4.7 min on 16 vCPUs (AMD EPYC).", "Together these used 9.1 vCPU-hours."]}}